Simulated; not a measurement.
{"reaction": "Sc(iPr-amd)3 → Sc(iPr-amd)2 + iPr-amd", "what": "Loss of iPr-amd from tris(N,N'-diisopropylacetamidinato)scandium as a radical, in the gas", "ligands": {"iPr-amd": "N,N'-diisopropylacetamidinato"}, "about": "Each species is calculated as one uncharged molecule in vacuum, in its lowest form found, whatever its form in a real solid, liquid or vapour. Molecules are chosen to fill series, and some have never been made.", "series": ["Loss of iPr-amd from M(iPr-amd)3 as a radical, in the gas", "Loss of X from ScX3 as a radical, in the gas"], "method": {"program": "The DFT code, in Gaussian basis sets, with all electrons and scalar relativity (X2C).", "structures": "Shapes, conformers and spins were searched with the learned potential OrbMol-v2. The lowest few of each spin were then relaxed in PBE0-D3(BJ), which also gave the harmonic vibrations. That used x2c-TZVPPall on C and H, and the energies' basis on other atoms.", "energies": "Single points on those structures, each with a search for lower electronic states, in x2c-TZVPPall (quadruple zeta from K on) with added diffuse functions, and with no counterpoise correction. Open shells are unrestricted, and so is a singlet where that lowers it. Each species has the spin that is lowest in ωB97M-V, which is the main method. ωB97M(2) is a double hybrid. Its second-order term can fail badly for a partly filled d shell, above all in the first row.", "thermal_terms": "An ideal gas at 1 bar, of rigid rotors with PBE0-D3(BJ)'s unscaled harmonic vibrations. The entropy of modes under about 100 cm⁻¹ is damped by Grimme's formula. Only one conformer counts, so entropies and free energies of floppy molecules are rough. All the methods share these terms, and the spin–orbit shift.", "charges_and_bond_orders": "Intrinsic charges and spin populations come from the DFT code's own form of intrinsic atomic orbitals, and bond orders are Wiberg–Mayer indices in similar orbitals.", "spin_orbit_coupling": "Only degenerate radicals' first-order lowering is counted, from their PBE0 orbitals, or for a free atom from the DFT code's built-in PBE atom."}, "check_against_measurements": "This reaction counts as unchecked, as the check had too few cases like it. On 30 measured transition metals' bond enthalpies (nearly all to F, Cl or methyl, and none of them to Zr or Hf), ωB97M-V is off by a mean of 18 kJ/mol (4.8%), and passes the marks that were set beforehand.", "check_of_the_search": "Of 139 random reactions that were searched again, with 2.5 times the effort and other random starts, 0 of 263 species and 2 of 32 saddles came out over 4 kJ/mol lower. The largest fall in a barrier was 41 kJ/mol (13%). The reaction enthalpies moved by a mean of 0.1 kJ/mol (0.04%). That leaves out 1 whose repeat hadn't ended.", "products_less_reactants": {"enthalpy_at_298_K_kJ_per_mol": {"ωB97M-V": 481.0, "PBE0-D3(BJ)": 456.6, "r²SCAN-D4": 444.9, "ωB97M(2)": 486.1}, "agreement": "The 4 values agree on its sign. They span 41 kJ/mol, or 9% of ωB97M-V's.", "its_parts_kJ_per_mol": {"ωB97M-V electronic energy": 492.5, "spin–orbit shift": 0.0, "PBE0-D3(BJ) zero-point energy": -12.7, "heating to 298 K": 1.2}, "PBE0-D3(BJ)_entropy_at_298_K_J_per_mol_K": 240, "ωB97M-V_Gibbs_energy_at_1_bar_kJ_per_mol": {"298 K": 410, "500 K": 359, "700 K": 310}, "D3(BJ)_dispersion's_part_of_PBE0's_value_kJ_per_mol": 71.4}, "the_broken_bond_in_PBE0-D3(BJ)": {"ligand": "iPr-amd", "binds": "by 2 of its 2 possible donor atoms", "distances_Å": {"Sc–N": [2.209, 2.216]}, "sum_of_those_bonds'_orders": 0.82, "ligand's_intrinsic_charge_e": -0.47, "ligand's_Bader_charge_e": -0.71, "electronic_energy_to_part_the_unrelaxed_fragments_kJ_per_mol": 533, "their_relaxation_afterwards_kJ_per_mol": {"the rest": -37, "the ligand": -29}}, "ceilings_on_the_rate": {"method": "A rough ceiling, as no path was searched: the equilibrium constant, times the rate at which the two products would rejoin if every collision of hard spheres 5 Å across did so, and at most kT/h. A barrier to rejoining, a change of spin or the need to line up makes the real rate lower, perhaps by powers of ten. It's the forward rate alone, in the high-pressure limit, so a small molecule at a reactor's pressure can be far slower, and a surface far faster. The rates aren't checked against measurements, and an error of 10 kJ/mol changes one 8-fold at 300 °C. The methods share their entropies, whose error can be tenfold too, and isn't in the spread.", "200 °C": {"log10_of_the_rate_per_s": {"ωB97M-V": -30.8, "PBE0-D3(BJ)": -28.1, "r²SCAN-D4": -26.8, "ωB97M(2)": -31.4}, "spread_across_methods_in_powers_of_ten": 4.6, "in_ωB97M-V": {"set_by": "the products' parting", "ΔH_kJ_per_mol": 479, "log10_of_the_prefactor_of_exp(−ΔH/RT)_per_s": 22.1}}, "300 °C": {"log10_of_the_rate_per_s": {"ωB97M-V": -21.6, "PBE0-D3(BJ)": -19.3, "r²SCAN-D4": -18.3, "ωB97M(2)": -22.0}, "spread_across_methods_in_powers_of_ten": 3.8, "in_ωB97M-V": {"set_by": "the products' parting", "ΔH_kJ_per_mol": 478, "log10_of_the_prefactor_of_exp(−ΔH/RT)_per_s": 22.0}}, "400 °C": {"log10_of_the_rate_per_s": {"ωB97M-V": -15.1, "PBE0-D3(BJ)": -13.2, "r²SCAN-D4": -12.3, "ωB97M(2)": -15.5}, "spread_across_methods_in_powers_of_ten": 3.2, "in_ωB97M-V": {"set_by": "the products' parting", "ΔH_kJ_per_mol": 477, "log10_of_the_prefactor_of_exp(−ΔH/RT)_per_s": 21.9}}}, "species": [{"species": "Sc(iPr-amd)3", "name": "tris(N,N'-diisopropylacetamidinato)scandium", "formula": "C24H51N6Sc", "spin": "singlet", "starts_relaxed": {"by the learned potential": 68, "by DFT, until clearly higher": 2}, "in_PBE0-D3(BJ)": {"bonds_to_the_centre": [{"ligand": "iPr-amd", "count": 2, "binds": "by 2 of its 2 possible donor atoms", "distances_Å": {"Sc–N": [2.189, 2.202]}, "sum_of_those_bonds'_orders": 0.85, "ligand's_intrinsic_charge_e": -0.44}, {"ligand": "iPr-amd", "count": 1, "binds": "by 2 of its 2 possible donor atoms", "distances_Å": {"Sc–N": [2.209, 2.216]}, "sum_of_those_bonds'_orders": 0.82, "ligand's_intrinsic_charge_e": -0.47}], "angles_degrees": {"N–Sc–N": [60, 61, 95, 99, 101, 111, 150, 160]}, "centre's_charge_e": {"intrinsic": 1.36, "Bader": 2.11}, "dipole_moment_D": 0.26, "highest_filled_level_eV": -5.31, "orbital_gap_eV": 5.06, "zero_point_energy_kJ_per_mol": 1926.1, "entropy_at_298_K_J_per_mol_K": 969, "strongest_harmonic_infrared_bands_[cm⁻¹,km/mol]": [[1257, 299], [1460, 253], [1567, 468], [1579, 1069], [3128, 390]], "atoms_Å": "Sc 0.000 0.000 0.000; C -3.539 -0.259 -2.672; C -2.035 -0.045 -2.806; C -1.718 1.434 -2.944; N -1.306 -0.575 -1.678; C -0.949 -1.849 -1.581; C -1.402 -2.915 -2.540; N -0.134 -2.109 -0.572; C 0.263 -3.439 -0.185; C 1.779 -3.519 -0.083; C -0.391 -3.811 1.141; H -3.786 -1.317 -2.573; H -4.069 0.136 -3.543; H -3.914 0.253 -1.784; H -1.703 -0.533 -3.733; H -2.036 1.975 -2.051; H -2.229 1.866 -3.806; H -0.643 1.588 -3.057; H -2.044 -3.632 -2.026; H -1.958 -2.501 -3.376; H -0.544 -3.464 -2.932; H -0.059 -4.172 -0.934; H 2.100 -4.497 0.283; H 2.247 -3.344 -1.053; H 2.144 -2.756 0.608; H -0.080 -4.806 1.470; H -1.478 -3.799 1.050; H -0.109 -3.086 1.906; C -0.964 4.092 -0.171; C 0.237 3.436 0.501; C 0.003 3.289 1.998; N 0.510 2.148 -0.090; C 1.540 1.936 -0.896; C 2.467 3.046 -1.311; N 1.686 0.673 -1.270; C 2.649 0.232 -2.250; C 2.015 -0.814 -3.156; C 3.907 -0.316 -1.588; H -1.849 3.464 -0.050; H -1.175 5.070 0.268; H -0.789 4.222 -1.240; H 1.095 4.105 0.371; H -0.846 2.628 2.179; H -0.206 4.258 2.457; H 0.876 2.853 2.485; H 1.909 3.873 -1.751; H 2.988 3.435 -0.434; H 3.217 2.713 -2.022; H 2.946 1.068 -2.896; H 1.138 -0.405 -3.660; H 1.691 -1.674 -2.568; H 2.725 -1.155 -3.912; H 4.377 0.441 -0.958; H 3.654 -1.170 -0.956; H 4.634 -0.646 -2.334; C -3.544 -1.269 1.320; C -2.911 0.011 1.853; C -3.544 1.237 1.212; N -1.493 0.002 1.600; C -0.578 -0.136 2.546; C -0.930 -0.122 4.007; N 0.661 -0.265 2.090; C 1.819 -0.245 2.953; C 2.102 -1.609 3.574; C 3.019 0.235 2.155; H -4.626 -1.269 1.474; H -3.342 -1.361 0.251; H -3.122 -2.143 1.819; H -3.111 0.059 2.930; H -4.629 1.232 1.333; H -3.152 2.155 1.654; H -3.316 1.256 0.144; H -1.533 0.755 4.246; H -1.523 -1.005 4.257; H -0.047 -0.118 4.639; H 1.668 0.474 3.770; H 2.306 -2.344 2.792; H 1.249 -1.970 4.152; H 2.970 -1.565 4.236; H 3.222 -0.448 1.328; H 3.911 0.287 2.783; H 2.829 1.221 1.731"}}, {"species": "Sc(iPr-amd)2", "name": "bis(N,N'-diisopropylacetamidinato)scandium", "formula": "C16H34N4Sc", "spin": "doublet", "⟨S²⟩_in_ωB97M-V": 0.751, "starts_relaxed": {"by the learned potential": 52, "by DFT, until clearly higher": 3}, "in_PBE0-D3(BJ)": {"bonds_to_the_centre": [{"ligand": "iPr-amd", "count": 2, "binds": "by 2 of its 2 possible donor atoms", "distances_Å": {"Sc–N": [2.175, 2.181]}, "sum_of_those_bonds'_orders": 0.85, "ligand's_intrinsic_charge_e": -0.46}], "angles_degrees": {"N–Sc–N": [62, 120, 162, 169]}, "centre's_charge_e": {"intrinsic": 0.93, "Bader": 1.56}, "centre's_intrinsic_spin_population": 1.0, "dipole_moment_D": 0.42, "highest_filled_level_eV": -3.0, "orbital_gap_eV": 2.59, "zero_point_energy_kJ_per_mol": 1280.7, "entropy_at_298_K_J_per_mol_K": 742, "strongest_harmonic_infrared_bands_[cm⁻¹,km/mol]": [[1259, 191], [1458, 180], [1561, 1111], [3043, 181], [3122, 362]], "atoms_Å": "Sc 0.000 0.000 0.000; C -2.496 2.330 -1.605; C -1.465 3.051 -0.752; C -0.581 3.944 -1.616; N -0.688 2.069 -0.033; C -0.056 2.331 1.105; C -0.031 3.694 1.741; N 0.582 1.298 1.646; C 1.365 1.420 2.852; C 2.580 0.511 2.752; C 0.534 1.076 4.083; H -2.000 1.692 -2.340; H -3.125 3.042 -2.144; H -3.132 1.697 -0.986; H -2.018 3.690 -0.051; H -1.178 4.669 -2.173; H 0.143 4.491 -1.010; H -0.022 3.334 -2.330; H 0.956 4.142 1.606; H -0.766 4.362 1.301; H -0.215 3.626 2.812; H 1.735 2.447 2.967; H 3.200 0.582 3.648; H 2.265 -0.530 2.638; H 3.187 0.772 1.884; H 0.163 0.051 4.007; H 1.126 1.163 4.997; H -0.333 1.733 4.171; C -0.102 -2.905 2.405; C 0.489 -3.266 1.053; C 1.961 -3.638 1.191; N 0.304 -2.155 0.152; C 0.265 -2.285 -1.170; C 0.469 -3.597 -1.876; N 0.052 -1.158 -1.841; C 0.036 -1.110 -3.283; C -1.382 -1.264 -3.821; C 0.647 0.203 -3.746; H -0.008 -3.735 3.109; H 0.418 -2.042 2.827; H -1.157 -2.646 2.307; H -0.055 -4.149 0.690; H 2.389 -3.930 0.230; H 2.528 -2.780 1.559; H 2.095 -4.466 1.891; H -0.272 -3.734 -2.662; H 1.454 -3.609 -2.348; H 0.415 -4.440 -1.193; H 0.648 -1.920 -3.701; H -1.398 -1.223 -4.913; H -2.016 -0.461 -3.437; H -1.825 -2.211 -3.507; H 0.071 1.046 -3.357; H 1.670 0.303 -3.380; H 0.656 0.271 -4.835"}}, {"species": "iPr-amd", "name": "the neutral radical of the N,N'-diisopropylacetamidinato ligand", "formula": "C8H17N2", "smiles": "CC([N]C(C)C)=NC(C)C", "spin": "doublet", "⟨S²⟩_in_ωB97M-V": 0.785}], "run_times": ["search over shapes, conformers and spins, with the learned potential OrbMol-v2, 3 runs (27 to 82 atoms): 97 to 3,238 s each on 4 vCPUs (AMD EPYC, Intel Xeon).", "PBE0-D3(BJ) relaxations and vibrations, in the DFT code (82 atoms): 267 s on one H200.", "single points in four functionals, with PBE0's charges and bond orders, in the DFT code (82 atoms): 71 s on one H200.", "PBE0-D3(BJ) relaxations and vibrations, in the DFT code (55 atoms): 2,126 s on 32 vCPUs (AMD EPYC).", "single points in four functionals, with PBE0's charges and bond orders, in the DFT code (55 atoms): 794 s on 32 vCPUs (AMD EPYC).", "PBE0-D3(BJ) relaxations and vibrations, in the DFT code (27 atoms): 157 s on 8 vCPUs (AMD EPYC).", "single points in four functionals, with PBE0's charges and bond orders, in the DFT code (27 atoms): 99 s on 8 vCPUs (AMD EPYC).", "PBE0-D3(BJ) single points of the two unrelaxed fragments, in the DFT code (55 atoms): 41 s on 32 vCPUs (AMD EPYC)."]}